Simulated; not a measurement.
{"formula": "CeAc3O6", "space_group": "R-3", "property": "orbital make-up of the electronic states", "method": {"name": "r²SCAN+U (U = 1 eV on Ce), with Löwdin's projections of the states", "program": "dft", "known_error": "We haven't tested it with a U on an f shell, and without a U another choice of orbitals often changes a share by 10 to 60% of itself, and typically moves a centre by 0.1 eV, or by 0.3 for an early metal's d and 0.7 for a metal's p."}, "notes": ["The DFT code projects the states on free atoms' orbitals, made orthogonal by Löwdin's method, and our own script averages over energy, so counts and shares are approximate.", "A shell's centre is the mean energy of the middle 80% of its filled states, over all its element's atoms, and its marks are the means around their 10% and 90% points. Its count includes its share of the bonds, so a formally empty shell has one too.", "What a shell has below the lowest energy that is counted, as in the 2s bands of N, O and F, is left out, so its count can be short.", "Energies are from the valence-band top, and states are counted down to −12 eV. A shell may have gaps between its marks, so its centre is a mean and needn't be a level. Weight in a distant band can pull a mark far out, and the centre too.", "The U lowers the filled states of the shell that it acts on and raises the empty ones, so these figures depend on its size.", "The shares of the highest filled and the lowest empty state are means over any states that are degenerate with them. Those within 0.3 eV can differ, since a flatter band nearby can outweigh that state.", "The d shells of Ce and Ac are wide enough to take in part of the neighbours' states, so their weight in the filled states can be too high.", "The f shell of Ac is empty in the free atom, so its count is mixed in from other states, and its weight in the filled states depends much on the projection.", "r²SCAN puts the empty f levels of Ac too low, so their share of the lowest empty states can be too high.", "These states are calculated without spin–orbit coupling, which would split Ce 4f.", "The remaining notes are on the crystal's structure and ground state.", "In our tests on UO₂, CeO₂ and CeF₃, the gap in r²SCAN+U was about 1 to 3 eV too narrow (against the measured gaps in Chen and Kaltsoyannis, J. Phys. Chem. C 126, 11426, 2022; Lukens et al., Chemical Science, 2023; and Itoh et al., Journal of Luminescence, 2009).", "r²SCAN+U can choose the wrong magnetic order, or give one to a crystal that really has none."], "caution": "Some of these results are doubtful; see the notes after them.", "structure": {"cell": {"a": 10.584, "c": 12.31}, "sites": [["Ce", "3a", 0, 0, 0], ["Ce", "3b", 0, 0, 0.5], ["Ac", "18f", 0.0379, 0.2657, 0.2095], ["O", "18f", 0.0271, 0.1843, 0.874], ["O", "18f", 0.0302, 0.2158, 0.4069]], "relaxed_in": "r²SCAN+U (U = 1 eV on Ce)", "starting_structure": "a calculated one from the Alexandria database"}, "values": {"filled_shells": {"Ce 5d": {"electrons_per_atom": 1.1, "centre_eV": -4.71, "lower_mark_eV": -5.3, "upper_mark_eV": -3.8}, "Ce 4f": {"electrons_per_atom": 1.2, "centre_eV": -0.54, "lower_mark_eV": -3.7, "upper_mark_eV": 0.0}, "Ac 6d": {"electrons_per_atom": 1.1, "centre_eV": -4.58, "lower_mark_eV": -5.3, "upper_mark_eV": -3.7}, "Ac 5f": {"electrons_per_atom": 0.4, "centre_eV": -4.05, "lower_mark_eV": -5.0, "upper_mark_eV": -3.3}, "O 2p": {"electrons_per_atom": 4.7, "centre_eV": -4.18, "lower_mark_eV": -5.1, "upper_mark_eV": -3.3}}, "shares_within_0.3_eV_of_the_valence_band_top_percent": {"Ce 4f": 98, "Ac 6d": 1}, "shares_within_0.3_eV_of_the_conduction_band_bottom_percent": {"Ac 5f": 12, "Ce 5d": 5, "O 2p": 4, "Ac 6d": 3, "the rest": 76}, "shares_of_the_highest_filled_state_percent": {"Ce 4f": 98, "Ac 6d": 1}, "shares_of_the_lowest_empty_state_percent": {"Ac 5f": 11, "Ce 5d": 5, "Ac 6d": 3, "O 2p": 2, "the rest": 79}, "other_spins_edge_below_the_valence_band_top_eV": 3.13, "other_spins_edge_above_the_conduction_band_bottom_eV": 0.03, "top_and_bottom_have_opposite_spins": false}, "ground_state": {"method": "r²SCAN+U", "program": "dft", "energy_above_hull_meV_per_atom": 16, "magnetic_order": "ferromagnetic", "kind_of_order_is_decided_in_this_method": false}, "notes_on_the_results": {"notes": ["The rest of the states lies in shells that aren't named, such as most elements' outer s, or in no orbital, as between the atoms. At the conduction-band bottom it is so large that the named shells are a poor description. Most metals' empty p shells aren't projected on, so their neighbours' counts and shares take in part of that weight.", "The remaining notes are on the crystal's structure and ground state.", "The magnetic order is undecided, since the lowest states are too close to rank with confidence.", "The electrons with a U may settle in several states, and this is the lowest that a search found in this cell."]}, "run_times": {"this_property": ["r²SCAN+U single point with density of states (20 atoms, 4×4×4 k-mesh, 8×8×8 k-mesh for the density of states, spin-polarised): 3.0 min on 16 vCPUs (Intel Xeon)."]}}